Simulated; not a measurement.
{"series": "Knocking atoms off a monolayer of MoS₂, then modified (added O: 1 in the cell, or 0.7 per nm²), along the normal", "what_changes": "the kicked atoms", "about": "These values are gathered from the members' own records, and the series may have further members that aren't given here. A pair of members is compared in the methods that have both. The methods disagree on it if two put it in opposite orders, each by more than any stated margin, and it's otherwise too close to tell if one is within that margin. Signs are counted likewise. A percentage is null where the mean size is within the margin. Agreement between methods doesn't show that they're right.", "quantities": [{"quantity": "the least kick that takes it off, in eV", "methods_and_checks": ["Molecular dynamics in r²SCAN in VASP, on few k-points, with each threshold found to within 3%. Where surfaces are compared, each has one site, chosen for its few bonds to the host, and beside a foreign atom if any is. It needn't be the easiest site. A group's atoms all get the same velocity, and the threshold for a recoil of just one of them could be quite different. A sample was searched again in other functionals. Three thresholds in r²SCAN were checked against electron-beam damage. A threshold's largest part is the energy to free an atom, which was checked by 24 elements' cohesive energies, without zero-point or spin–orbit terms. In r²SCAN those are a mean of 0.36 eV (6%) off, and the differences between elements 0.51 eV (25%), of which 94% have the right sign. The three thresholds meet the marks that were set beforehand, and those differences miss theirs, of 20%. Neither check has a surface of this sort, so it's unchecked."], "members": [{"member": "O from atom 48, with 1 bond to S", "r²SCAN": 4.12}, {"member": "SO from atom 37, with 3 bonds to Mo", "note": "Its own record lists doubts.", "r²SCAN": 4.32}]}, {"quantity": "the frozen removal energy, in eV", "methods_and_checks": ["In VASP, on few k-points. The energy to take the kicked atoms far away with every atom frozen, theirs and the slab's, as single points on the r²SCAN structure. The slab and the free atoms are each neutral, and each the lowest that a few starting spins led to. The other methods start from r²SCAN's electronic states, and only rVV10 has long-range dispersion. Nothing relaxes, so it's more than a desorption energy. It can't be measured."], "members": [{"member": "O from atom 48, with 1 bond to S", "r²SCAN": 3.35, "r²SCAN+rVV10": 3.43, "PBEsol": 4.05, "RPBE": 3.25, "HSE06": 3.13}, {"member": "SO from atom 37, with 3 bonds to Mo", "note": "Its own record lists doubts.", "r²SCAN": 3.63, "r²SCAN+rVV10": 3.91, "PBEsol": 4.15, "RPBE": 2.88, "HSE06": 3.66}], "agreement": {"margin": 0.1, "all methods": {"on_each_member's_sign": {"agree": 2, "disagree": 0}, "on_each_pair's_order": {"agree": 0, "disagree": 1}}, "r²SCAN+rVV10 against r²SCAN": {"on_each_member's_sign": {"agree": 2, "disagree": 0}, "on_each_pair's_order": {"agree": 1, "disagree": 0}, "mean_difference": 0.18, "mean_absolute_difference_as_percent_of_the_mean_size": 5.2, "mean_absolute_difference_in_changes_between_members_as_percent_of_their_mean_size": 71.4}, "PBEsol against r²SCAN": {"on_each_member's_sign": {"agree": 2, "disagree": 0}, "on_each_pair's_order": {"agree": 0, "disagree": 0, "too_close_to_tell": 1}, "mean_difference": 0.61, "mean_absolute_difference_as_percent_of_the_mean_size": 17.5, "mean_absolute_difference_in_changes_between_members_as_percent_of_their_mean_size": 64.3}, "RPBE against r²SCAN": {"on_each_member's_sign": {"agree": 2, "disagree": 0}, "on_each_pair's_order": {"agree": 0, "disagree": 1}, "mean_difference": -0.425, "mean_absolute_difference_as_percent_of_the_mean_size": 12.2, "mean_absolute_difference_in_changes_between_members_as_percent_of_their_mean_size": 232.1}, "HSE06 against r²SCAN": {"on_each_member's_sign": {"agree": 2, "disagree": 0}, "on_each_pair's_order": {"agree": 1, "disagree": 0}, "mean_difference": -0.095, "mean_absolute_difference_as_percent_of_the_mean_size": 3.6, "mean_absolute_difference_in_changes_between_members_as_percent_of_their_mean_size": 89.3}}}]}